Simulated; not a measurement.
{"formula": "Ca3MoO6", "space_group": "P2_1/c", "property": "elastic stiffness", "method": {"name": "r²SCAN, from the stresses under strains of about 1% with the atoms relaxed, at 0 K", "program": "dft", "known_error": "In our tests of r²SCAN on semiconductors and insulators without moments, the bulk modulus was typically 6% from the measured one (167 crystals), and the shear modulus 4%, mostly too high (57)."}, "notes": ["The constants are the independent ones, in Voigt's notation, with x along a and y in the plane of a and b.", "The first three moduli are a polycrystal's, as Hill's means of Reuss's and Voigt's bounds, and they give the sound speeds and the Debye temperature. The hydrostatic bulk modulus is a single crystal's, in the limit of zero pressure. The minimum conductivity is Cahill's estimate of what vibrations alone would carry in the same solid fully disordered, at high temperature, and isn't the crystal's.", "An elastically stable crystal can still have unstable vibrations.", "The remaining notes are on the crystal's structure and ground state.", "The gap in r²SCAN is typically 20 to 30% too narrow, by our tests."], "caution": "The crystal's structure or ground state is in some doubt; see the notes after the results.", "structure": {"cell": {"a": 5.513, "b": 5.811, "c": 9.677, "beta": 124.51}, "sites": [["Ca", "2a", 0, 0, 0], ["Ca", "4e", 0.2262, 0.0601, 0.7433], ["Mo", "2d", 0.5, 0, 0.5], ["O", "4e", 0.1657, 0.1753, 0.4492], ["O", "4e", 0.2607, 0.725, 0.4279], ["O", "4e", 0.3914, 0.054, 0.2753]], "relaxed_in": "r²SCAN", "starting_structure": "a calculated one from the Alexandria database"}, "values": {"bulk_modulus_GPa": 130, "shear_modulus_GPa": 67.4, "young_modulus_GPa": 172, "poisson_ratio": 0.28, "elastically_stable": true, "elastic_constants_GPa": {"C11": 216, "C12": 101, "C13": 75.7, "C22": 242, "C23": 74.0, "C33": 218, "C44": 72.7, "C55": 59.9, "C66": 70.5, "C15": 0.2, "C25": -17.3, "C35": 20.5, "C46": -6.7}, "density_g_per_cm3": 4.06, "hydrostatic_bulk_modulus_GPa": 130, "bulk_modulus_bounds_GPa": [130, 131], "shear_modulus_bounds_GPa": [65.8, 69.0], "universal_anisotropy_index": 0.25, "bulk_over_shear_modulus": 1.93, "young_moduli_along_x_y_z_GPa": [164, 179, 174], "linear_compressibilities_along_x_y_z_per_TPa": [2.59, 2.09, 3.02], "longitudinal_sound_speed_km_per_s": 7.37, "transverse_sound_speed_km_per_s": 4.08, "mean_sound_speed_km_per_s": 4.54, "debye_temperature_K": 578, "minimum_lattice_thermal_conductivity_W_per_m_K": 1.6}, "ground_state": {"method": "r²SCAN", "program": "dft", "energy_above_hull_meV_per_atom": 8, "magnetic_order": "none"}, "notes_on_the_results": {"notes": ["The remaining notes are on the crystal's structure and ground state.", "The crystal lies 8 meV per atom above another structure of this formula, one from Alexandria in space group R-3."]}, "run_times": {"this_property": ["r²SCAN relaxation in a fixed cell for the elastic constants, 9 runs (20 atoms, 72 k-points): from 10 s (2 steps) to 23 s (5 steps) on 16 vCPUs (AMD EPYC), summing to 2.6 min."]}}